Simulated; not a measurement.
{"formula": "Sr5(PO4)3Br", "space_group": "P6_3/m", "property": "band gap under pressure", "method": {"name": "r²SCAN, from cells of slightly less and more volume with the shape and atoms relaxed, at 0 K", "program": "dft", "known_error": "In our tests of r²SCAN on nine mostly stiff crystals without moments, the gap's dE/d ln V was on average 1.0 eV from the measured one and its dE/dP 7 meV per GPa, though a soft crystal's error per GPa can be many times that."}, "notes": ["The remaining notes are on the crystal's structure and ground state.", "The gap in r²SCAN is typically 20 to 30% too narrow, by our tests."], "values": {"gap_slope_with_pressure_meV_per_GPa": 66.0, "gap_slope_with_log_volume_eV": -4.65, "least_direct_gap_slope_with_log_volume_eV": -5.13, "hydrostatic_bulk_modulus_GPa": 70.4}, "structure": {"cell": {"a": 9.993, "c": 7.205}, "sites": [["Sr", "4f", "1/3", "2/3", 0.0019], ["Sr", "6h", 0.0066, 0.2633, 0.25], ["P", "6h", 0.4098, 0.3724, 0.25], ["O", "6h", 0.1394, 0.6564, 0.25], ["O", "6h", 0.5354, 0.1244, 0.25], ["O", "12i", 0.0909, 0.3595, 0.5762], ["Br", "2b", 0, 0, 0]], "relaxed_in": "r²SCAN", "starting_structure": "a measured one from the Crystallography Open Database"}, "ground_state": {"method": "r²SCAN", "program": "dft", "energy_above_hull_meV_per_atom": 0, "band_gap_eV": 5.81, "magnetic_order": "none"}, "notes_on_the_results": {"notes": ["With 2% less and more volume (steps of 0.02 in ln V), and the shape and atoms relaxed, the pressure changes by +1.50 and −1.31 GPa, which is a bulk modulus of 70.4 GPa. Each 1% of volume changes a by 0.43% and c by 0.15%.", "The r²SCAN gap changes by +93 meV when squeezed and by −93 meV when stretched, so dE/d ln V is −4.65 eV and dE/dP is 66.0 meV per GPa.", "The least direct gap changes by +102 meV when squeezed and by −103 meV when stretched, so its dE/d ln V is −5.13 eV and its dE/dP is 72.8 meV per GPa."]}, "run_times": {"this_property": ["r²SCAN relaxation in a fixed cell, 7 runs (42 atoms, 80 k-points): from 16 s to 35 s (both of those: 1 step) on 16 vCPUs, summing to 3.0 min.", "r²SCAN single point with band energies, 3 runs (42 atoms, 36 k-points, bands at 21 k-points): 15 to 19 s each on 16 vCPUs (AMD EPYC), summing to 50 s.", "Together these used 62 vCPU-minutes."]}}